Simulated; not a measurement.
{"material": "amorphous Ta₆₃Zr₃₇ oxide", "family": "optical oxide films and glasses", "design": {"base": "Ta", "second": "Zr", "second_percent": 37, "third": null, "third_percent": 0, "fourth": null, "fourth_percent": 0}, "nominal_atomic_percent": {"O": 69.83, "Ta": 19.0, "Zr": 11.16}, "method": "The learned potential PET-MAD-S 1.6 cooled 6 melts of about 98 atoms (starting temperature 4100 to 4500 K) at 90 to 99 K/ps, with its pressure corrected to DFT's, to 45% of their starting temperature, and then to 300 K in a few ps. r²SCAN+rVV10 then relaxed each glass's atoms and volume at 0 K. Springs kept the hot anions from pairing. So fast a quench leaves more disorder than a real glass has, and the composition may really crystallise or unmix. VASP then calculated the cells in r²SCAN+rVV10 at one k-point, without spin. A cell counts as relaxed if no force is over 0.15 eV/Å. A learned potential proposes how the ions follow a strain or a field, and directions in which it slides are pinned. That can leave one cell's modulus a fifth too high. The moduli are Voigt's averages, an upper bound. Neighbours are counted within 1.32 times the cation's usual distance to its three nearest anions, and their means are over the cations. The mean bond length averages each kind of bond's median. The formation energy is from the elements' crystals and molecules, whose runs had their own cutoff and k-meshes, with no correction. The electrons' responses are plain r²SCAN's. The spectrum is of independent electrons on a finer mesh, with the empty bands raised by HSE06's shift. Tauc's line is fitted where α is 30,000 to 200,000 per cm, and no gap is given where it ends well below the cells' lowest transitions. The index is at 633 nm, from ε∞ in a finite field, with that spectrum's dispersion.", "check_against_measurements": {"summary": "Against measurements on dense films and bulk glasses of oxides and oxynitrides, this method's mean error, and its root-mean-square error in a change, were: density 1% low and 5% (45 cases); Young's modulus 18% low and 21% (29 cases); index 1% high and 3% (34 cases); dielectric constant κ 3% low and 37% (76 cases); Tauc gap 13% low and 23% (31 cases, and 1 with no value). Over amorphous materials of all sorts, they were 1% high and 2% for 50 bond lengths, and 1% high and 13% for 53 coordination numbers. No formation energy or thermal conductivity was compared.", "properties": {"density": {"bar": "met", "least_change_taken_as_resolved": "12%"}, "Young's modulus": {"bar": "missed, with an error in a change of 21% (23% among films), against a bar of 11% and 64% for predicting no change", "least_change_taken_as_resolved": "26%"}, "refractive index": {"bar": "missed, with an error in a change of 4.1% among films, against a bar of 3.5% and 19% for predicting no change", "least_change_taken_as_resolved": "7%"}, "dielectric constant κ": {"bar": "missed, with an error in a change of 37% (45% among films), against a bar of 15% and 90% for predicting no change", "least_change_taken_as_resolved": "57%"}, "Tauc gap": {"bar": "missed, with an error in a change of 23%, against a bar of 9% and 39% for predicting no change", "least_change_taken_as_resolved": "26%"}, "mean bond length": {"bar": "missed, with an error in a change of 2.7% among films, against a bar of 2% and 22% for predicting no change", "least_change_taken_as_resolved": "4%"}, "mean coordination number": {"bar": "missed, with an error in a change of 13% (15% among films), against a bar of 10% and 69% for predicting no change", "least_change_taken_as_resolved": "17%"}}}, "known_limit": "In the comparison with measurements, five of nine films with much La or Zr had a calculated κ of 1.6 to 1.8 times the measured one, though two of LaLuO₃ had a third too little. So a rise in κ that comes from adding either may not be real.", "density_g_per_cm3": {"mean": 6.962, "standard_error": 0.055, "cells": 6}, "youngs_modulus_gpa": {"mean": 94.156, "standard_error": 4.306, "cells": 6}, "refractive_index": {"mean": 2.139, "standard_error": 0.01, "cells": 4}, "static_dielectric_constant": {"mean": 21.418, "standard_error": 0.816, "cells": 4}, "tauc_gap_ev": {"mean": 4.769, "standard_error": 0.054, "cells": 4}, "mean_coordination": {"mean": 5.961, "standard_error": 0.034, "cells": 6}, "mean_bond_length_angstrom": {"mean": 2.035, "standard_error": 0.004, "cells": 6}, "formation_energy_ev_per_atom": {"mean": -3.233, "standard_error": 0.006, "cells": 6}, "reuss_lower_bound_on_youngs_modulus_gpa": 74.64, "neighbours": {"O": {"Ta": {"number": 1.568, "median_distance_angstrom": 1.977}, "Zr": {"number": 1.007, "median_distance_angstrom": 2.126}}, "Ta": {"O": {"number": 5.768, "median_distance_angstrom": 1.977}}, "Zr": {"O": {"number": 6.288, "median_distance_angstrom": 2.126}}}, "spectrum": {"note": "Near and below the gap it includes the defect states that so fast a quench leaves.", "photon_energy_ev": [3.8, 4.3, 4.8, 5.3, 5.8, 6.3, 6.8, 7.3, 7.8], "epsilon_2": [0.0, 0.002, 0.061, 0.733, 2.481, 4.582, 5.851, 6.016, 5.486]}, "notes_on_the_results": {"remarks": ["HSE06's highest filled and lowest empty levels at Γ, which may be a defect's, lie 4.91, 4.68, 4.39, 4.55 eV apart in the cells. It puts the six levels on each side of the gap 1.07 eV further apart, on average, than r²SCAN does.", "Tauc's line is fitted to the cells' mean r²SCAN spectrum of independent electrons, raised by that much, where α is 30,000 to 200,000 cm⁻¹. α first reaches 10,000 cm⁻¹ at 4.90 eV and 100,000 cm⁻¹ at 5.40 eV.", "The cells' own indices are 2.131, 2.124, 2.170, 2.132, and those cells' mean density is 7.012 g/cm³."]}, "run_times": ["melt and quench on the learned potential PET-MAD-S 1.6 (with VASP's single points, to correct its pressure), 6 runs (96 to 103 atoms): 4,126 to 9,332 s each on 4 vCPUs (AMD EPYC, Intel Xeon).", "r²SCAN+rVV10 relaxation in VASP, 6 runs (96 to 103 atoms): 479 to 1,130 s each on 16 vCPUs (AMD EPYC).", "r²SCAN response to a field in VASP, 4 runs (96 to 103 atoms): 1,550 to 2,889 s each on 16 vCPUs (AMD EPYC, Intel Xeon).", "r²SCAN+rVV10 force constants in VASP, 4 runs (96 to 103 atoms): 409 to 941 s each on 16 vCPUs (AMD EPYC, Intel Xeon).", "r²SCAN+rVV10 elastic constants in VASP, 6 runs (96 to 103 atoms): 674 to 1,618 s each on 16 vCPUs (AMD EPYC, Intel Xeon).", "HSE06 levels in VASP, 4 runs (96 to 103 atoms): 156 to 503 s each on 16 vCPUs (AMD EPYC, Intel Xeon).", "r²SCAN optical spectrum in VASP, 4 runs (96 to 103 atoms): 439 to 1,240 s each on 16 vCPUs (AMD EPYC, Intel Xeon)."]}